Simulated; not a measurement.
{"formula": "DyH3", "space_group": "P-3c1", "property": "orbital make-up of the electronic states", "method": {"name": "r²SCAN, with Löwdin's projections of the states", "program": "our DFT code", "known_error": "In our tests on 61 crystals, our DFT code and VASP agreed within 0.05 eV on a centre and 1 point on a share nine times in ten, but another choice of orbitals often changes a share by 10 to 60% of itself, and typically moves a centre by 0.1 eV, or by 0.3 for an early metal's d and 0.7 for a metal's p."}, "notes": ["Our DFT code projects the states on free atoms' orbitals, made orthogonal by Löwdin's method, and our own script averages over energy, so counts and shares are approximate.", "A shell's centre is the mean energy of the middle 80% of its filled states, over all its element's atoms, and its marks are the means around their 10% and 90% points. Its count includes its share of the bonds, so a formally empty shell has one too.", "Energies are from the Fermi level, and states are counted down to −12 eV, or −17 for Dy 5d. A shell may have gaps between its marks, so its centre is a mean and needn't be a level. Weight in a distant band can pull a mark far out, and the centre too.", "Densities of states are of both spins, and are converged to about 5%, except beside narrow peaks and in dips. Those at the Fermi level are averaged over about 0.1 eV, so beside a steep edge they take in its tail.", "The rest of the states lies in shells that aren't named, such as most elements' outer s, or in no orbital, as between the atoms. Most metals' empty p shells aren't projected on, so their neighbours' counts and shares take in part of that weight.", "The d shell of Dy is wide enough to take in part of the neighbours' states, so its weight in the filled states and at the Fermi level can be too high.", "The remaining notes are on the crystal's structure and ground state.", "Dy is calculated as trivalent, with its 4f electrons held in the core, so their moment and levels are left out. Its PAW file is pslibrary's, regenerated with an added f projector that was set by agreement with VASP."], "caution": "The crystal's structure or ground state is in some doubt; see the notes after the results.", "values": {"filled_shells": {"Dy 5d": {"electrons_per_atom": 2.0, "centre_eV": -3.81, "lower_mark_eV": -5.4, "upper_mark_eV": -2.5}, "H 1s": {"electrons_per_atom": 1.2, "centre_eV": -4.07, "lower_mark_eV": -6.3, "upper_mark_eV": -2.4}}, "states_at_the_fermi_level_per_eV_per_atom": 0.005, "mean_states_per_eV_per_atom_in_ranges_from_the_fermi_level": {"−1.5 to 0 eV": 0.021, "−0.3 to 0 eV": 0.005, "0 to 0.3 eV": 0.007, "0 to 1.5 eV": 0.038}, "shares_at_the_fermi_level_percent": {"Dy 5d": 58, "H 1s": 40, "the rest": 2}, "states_at_the_fermi_level_per_eV_per_atom_of_its_element": {"Dy 5d": 0.011, "H 1s": 0.002}}, "structure": {"cell": {"a": 6.312, "c": 6.585}, "sites": [["Dy", "6f", 0.3373, 0, 0.25], ["H", "2a", 0, 0, 0.25], ["H", "4d", "1/3", "2/3", 0.1873], ["H", "12g", 0.0313, 0.3523, 0.9089]], "relaxed_in": "r²SCAN", "starting_structure": "a calculated one from the Materials Project"}, "ground_state": {"method": "r²SCAN", "program": "our DFT code", "energy_above_hull_meV_per_atom": 0, "magnetic_order_without_4f_moments": "none"}, "notes_on_the_results": {"notes": ["Within 1.5 eV of the Fermi level the density of states, per eV and atom and averaged over about 0.1 eV, is highest (0.09) at the upper end of that range. Within 1.5 eV of the Fermi level it is lowest (0.003) at −0.05 eV.", "The remaining notes are on the crystal's structure and ground state.", "The ground state's bands, in r²SCAN, touch or overlap only slightly, and that functional can close a real gap."]}, "run_times": {"this_property": ["Our DFT code, r²SCAN single point with density of states (24 atoms, 294 k-points, 1,440-point k-mesh for the density of states): 16 s on 16 vCPUs (AMD EPYC)."]}}